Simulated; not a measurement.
{"formula": "RuIr2", "space_group": "I4/mmm", "property": "Bader charges", "method": {"name": "r²SCAN, with Bader's analysis of the density", "program": "our DFT code", "known_error": "In our tests on over 100 crystals, our DFT code's and VASP's mean charges of an element differed by 0.01 e in the median, and by about 0.3 e at most, in perchlorates, where our DFT code's match a calculation with all the electrons."}, "notes": ["A Bader charge is not an oxidation state: in a salt it's usually smaller, and in an alloy it also counts how the atoms share the space.", "Our own script averages the atoms' charges, and gives any maximum of the density on a bond between two like atoms of a non-metal or metalloid to those atoms.", "Electrons between the atoms, as in an electride, count as an atom's unless the density has a maximum there.", "The values leave out spin–orbit coupling."], "structure": {"cell": {"a": 2.701, "c": 11.484}, "sites": [["Ru", "2a", 0, 0, 0], ["Ir", "4e", 0, 0, 0.336]], "relaxed_in": "r²SCAN", "starting_structure": "a calculated one from the Alexandria database"}, "values": {"mean_charges_e": {"Ru": 0.3, "Ir": -0.15}, "mean_basin_volumes_Å3": {"Ru": 12.6, "Ir": 14.6}}, "ground_state": {"method": "r²SCAN", "program": "our DFT code", "energy_above_hull_meV_per_atom": 9, "magnetic_order": "none"}, "run_times": {"this_property": ["Our DFT code, r²SCAN single point with Bader charges (3 atoms, 4,608 k-points): 16 s on 4 vCPUs (Intel Xeon)."]}}